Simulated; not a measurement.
{"formula": "SnS2", "space_group": "P-3m1", "property": "point defect", "of": {"defect": "interstitial H"}, "method": {"name": "r²SCAN+rVV10 supercell at one k-point, searched from several starting structures in PBEsol, corrected for its size, and set against HSE06's band edges", "program": "VASP 6.6.1, with our DFT code for the band edges and the permittivity, and pydefect 0.10.1 for the correction", "known_error": "This sort of defect wasn't checked systematically, but donors' levels deeper than 0.1 eV were 0.4 eV from measured ones on average, and anion vacancies' 0.6 eV; formation energies were 0.5 eV off for Schottky and Frenkel pairs, nearly all in halides, and a like calculation of neutral oxygen vacancies was 0.8 eV off."}, "notes": ["Charges from +1 to −1 were calculated, in a supercell of 54 atoms whose images lie 11.0 Å apart. There, at one mean-value k-point, away from Γ, VASP relaxed eleven defect structures with PBEsol, and then, with r²SCAN+rVV10, the best at each charge that the defect held. A relaxation stops, often at its first step in the second functional, once it is predicted to gain under 4 meV more in the first or 8 meV in the second, and that gain is counted. One that runs out of steps may have up to 50 meV left. The size correction (after Kumagai and Oba) uses a static permittivity of 5.6 to 17.0 by axis.", "Only the nearest neighbours are listed, so longer bonds may be left out.", "The remaining notes are on the crystal's structure and ground state.", "The gap in r²SCAN+rVV10 is typically 20 to 30% too narrow, by our tests."], "caution": "Some of these results are doubtful; see the notes after them.", "structure": {"cell": {"a": 3.661, "c": 5.965}, "sites": [["Sn", "1a", 0, 0, 0], ["S", "2d", "1/3", "2/3", 0.2455]], "relaxed_in": "r²SCAN+rVV10", "starting_structure": "a measured one from the Crystallography Open Database"}, "values": {"host_band_gap_eV": 2.32, "stable_charges": [1, 0], "further_charges_may_be_stable": true, "transition_levels": [{"charges": "+1/0", "above_valence_band_eV": null, "below_conduction_band_eV": null}], "formation_energy_with_fermi_level_at_valence_band_top_eV": {"+1": -0.52, "0": null}, "formation_energy_with_fermi_level_in_mid_gap_eV": 0.64, "growth_for_these_energies": {"favours_the_defect": "most", "chemical_potentials_from_elements_at_0_K_eV": {"H": -0.71}, "in_equilibrium_with": ["H₂ gas at 1000 K and 1 bar"]}, "unpaired_electrons": {"+1": 0, "0": 1}}, "ground_state": {"method": "r²SCAN+rVV10", "program": "our DFT code", "energy_above_hull_meV_per_atom": 0, "magnetic_order": "none"}, "notes_on_the_results": {"notes": ["Aligned by the mean electrostatic potential, HSE06's valence-band top lies 0.39 eV below r²SCAN+rVV10's, and its conduction-band bottom 0.19 eV above r²SCAN+rVV10's, whose gap is 1.74 eV with the supercell's settings. These values leave out spin–orbit coupling, which hardly changes the ground state's gap. Unless it is said below, a deep level stays put while those edges move, so its depth changes by that edge's shift.", "It isn't known whether the defect can turn negative.", "At a charge of +1, it has 1 S at 1.41 Å. At a charge of 0 the defect has the localised electron. 31% of its orbital is on one Sn, with 39% in all on four S nearby. The Sn's 6 bonds to S, of 2.47 to 2.96 Å, change by between −0.04 and +0.11 Å. Farther out, one H at 4.33 Å moves most, by 0.27 Å.", "The following capture's numbers are only for information, and aren't settled, since the energy of one of its two charges isn't. At a charge of 0 the defect can capture a hole from the valence-band top, which frees 1.92 eV. The atoms then move, by 2.2 amu^½ Å in mass-weighted distance, and give 0.49 eV to phonons, so the emission peaks at 1.43 eV. Of that relaxation, 0.17 eV is the correction for the cell's size, mostly for the ions' polarisation beyond it. The motion and its forces are only those within the cell. By the forces that set off that motion, the phonons' mean energy is 39 meV, and so the Huang–Rhys factor is 13. That makes the band 0.32 eV wide at half its height in the cold, and 0.41 eV at 300 K. The two states' parabolas cross 1.0 eV up, which is the classical barrier to capture without light. Any error in HSE06's gap passes into these energies.", "At a charge of 0 the electron is loosely trapped. In our tests such ones came out up to 1.1 eV deeper than in HSE06, so that charge's energy and levels aren't settled.", "These numbers aren't settled, and are only for information. With the Fermi level at the valence-band top, the formation energy came out at 1.40 eV at a charge of 0. A localised carrier's energy is from an orbital of the distorted cell without it, and moves with its band edge from r²SCAN to HSE06. Counted from the valence-band top, the runs put the level (+1/0) at 1.92 eV.", "H₂ is taken as no richer than at 1000 K and 1 bar, and all else is at 0 K. Steam and hydrogen's other gaseous compounds are counted only as solids at 0 K, so in a crystal that hydrogen reduces easily the true formation energy is higher. With the Fermi level less than 0.52 eV above the valence-band top its energy is below zero, so it would form until it had pushed the Fermi level back."]}, "run_times": {"this_property": ["Our DFT code, r²SCAN single point, 2 runs (3 atoms): 3 s (196 k-points) and 4 s (700 k-points) on 4 vCPUs.", "Our DFT code, r²SCAN single point with band energies, 4 runs (3 atoms): from 3 s (196 k-points, bands at 32 k-points) to 7 s (288 k-points, bands at 4 k-points) on 4 vCPUs, summing to 18 s.", "Our DFT code, HSE06 single point with band energies (3 atoms, 196 k-points, bands at 3 k-points): 13 s on 16 vCPUs (AMD EPYC).", "Our DFT code, r²SCAN DFPT Γ-point phonons, permittivity and Born charges with their ground state (3 atoms, 243 k-points, further k-points of its own for the field's response): 20 s on 4 vCPUs (AMD EPYC).", "pydefect, finite-size charge corrections, 18 runs: 2 to 4 s each on 4 vCPUs, summing to 51 s.", "Its runs, timed or not, include those on the perfect crystal, and any on an element, but not those behind its hull of competing phases."]}}